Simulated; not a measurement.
{"formula": "Y2ScVO6", "space_group": "R3", "property": "band gap", "method": {"name": "HSE06, without phonons or spin–orbit coupling", "program": "dft", "known_error": "In our tests on seven magnetic oxides of Ti or V, HSE06's gap was 0.9 to 2.2 eV wider than the measured one."}, "notes": ["Whether the gap is direct is judged in the zone of the magnetic cell, which is twice as large as the crystal's primitive cell and folds its bands.", "Excitations within a partly filled d shell can absorb light far below this gap.", "The remaining notes are on the crystal's structure and ground state.", "r²SCAN+U can choose the wrong magnetic order, or give one to a crystal that really has none."], "caution": "The crystal's structure or ground state is in some doubt; see the notes after the results.", "structure": {"cell": {"a": 5.496, "c": 14.077}, "sites": [["Y", "3a", 0, 0, 0], ["Y", "3a", 0, 0, 0.4969], ["Sc", "3a", 0, 0, 0.2209], ["V", "3a", 0, 0, 0.7179], ["O", "9b", 0.0639, 0.3464, 0.7876], ["O", "9b", 0.0702, 0.7121, 0.2898]], "relaxed_in": "r²SCAN+U (U = 1 eV on V)", "starting_structure": "a calculated one from the Alexandria database"}, "values": {"band_gap_eV": 3.09, "gap_type": "indirect", "least_direct_gap_eV": 3.17, "sizes_of_the_largest_moments_within_atomic_spheres_μB": {"V": 1.54}}, "ground_state": {"method": "r²SCAN+U", "program": "dft", "energy_above_hull_meV_per_atom": 59, "band_gap_eV": 1.56, "magnetic_order": "antiferromagnetic", "kind_of_order_is_decided_in_this_method": false}, "notes_on_the_results": {"notes": ["The remaining notes are on the crystal's structure and ground state.", "The magnetic order is undecided, since the lowest states are too close to rank with confidence.", "The gap depends on the order: in r²SCAN+U and on the same k-points, another state, with a net moment of 2.0 μB per formula unit, has a gap that is 0.07 eV narrower."]}, "run_times": {"this_property": ["HSE06 single point (20 atoms, 32 k-points, spin-polarised): 1.8 min on 16 vCPUs (AMD EPYC)."]}}